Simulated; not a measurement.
{"material": "amorphous La₄₂Zr₃₉Hf₁₉ oxide", "family": "amorphous high-κ oxides", "design": {"base": "La", "second": "Hf", "second_percent": 19, "third": "Zr", "third_percent": 39, "fourth": null, "fourth_percent": 0, "nitrogen": 0}, "nominal_atomic_percent": {"Hf": 6.81, "La": 15.05, "O": 64.16, "Zr": 13.98}, "method": "One cell of this glass, which learned potentials quenched from the melt and DFT then relaxed. One cell's values scatter about the glass's. Springs kept the hot anions from pairing. So fast a quench leaves more disorder than a real glass has, and the composition may really crystallise or unmix. VASP then calculated the cells in r²SCAN+rVV10 at one k-point, without spin. A cell counts as relaxed if no force is over 0.15 eV/Å. A learned potential proposes how the ions follow a strain or a field, and directions in which it slides are pinned. That can leave one cell's modulus a fifth too high. The moduli are Voigt's averages, an upper bound. Neighbours are counted within 1.32 times the cation's usual distance to its three nearest anions, and their means are over the cations. The mean bond length averages each kind of bond's median. The formation energy is from the elements' crystals and molecules, whose runs had their own cutoff and k-meshes, with no correction. The electrons' responses are plain r²SCAN's. The spectrum is of independent electrons on a finer mesh, with the empty bands raised by HSE06's shift. Tauc's line is fitted where α is 30,000 to 200,000 per cm, and no gap is given where it ends well below the cells' lowest transitions. The index is at 633 nm, from ε∞ in a finite field, with that spectrum's dispersion.", "check_against_measurements": {"summary": "Against measurements on dense films and bulk glasses of oxides and oxynitrides, this method's mean error, and its root-mean-square error in a change, were: density 1% low and 5% (45 cases); Young's modulus 18% low and 21% (29 cases); index 1% high and 3% (34 cases); dielectric constant κ 3% low and 37% (76 cases); Tauc gap 13% low and 23% (31 cases, and 1 with no value). Over amorphous materials of all sorts, they were 1% high and 2% for 50 bond lengths, and 1% high and 13% for 53 coordination numbers. No formation energy or thermal conductivity was compared.", "properties": {"density": {"bar": "met", "least_change_taken_as_resolved": "12%"}, "Young's modulus": {"bar": "missed, with an error in a change of 21% (23% among films), against a bar of 11% and 64% for predicting no change", "least_change_taken_as_resolved": "26%"}, "refractive index": {"bar": "missed, with an error in a change of 4.1% among films, against a bar of 3.5% and 19% for predicting no change", "least_change_taken_as_resolved": "7%"}, "dielectric constant κ": {"bar": "missed, with an error in a change of 37% (45% among films), against a bar of 15% and 90% for predicting no change", "least_change_taken_as_resolved": "57%"}, "Tauc gap": {"bar": "missed, with an error in a change of 23%, against a bar of 9% and 39% for predicting no change", "least_change_taken_as_resolved": "26%"}, "mean bond length": {"bar": "missed, with an error in a change of 2.7% among films, against a bar of 2% and 22% for predicting no change", "least_change_taken_as_resolved": "4%"}, "mean coordination number": {"bar": "missed, with an error in a change of 13% (15% among films), against a bar of 10% and 69% for predicting no change", "least_change_taken_as_resolved": "17%"}}}, "known_limit": "In the comparison with measurements, five of nine films with much La or Zr had a calculated κ of 1.6 to 1.8 times the measured one, though two of LaLuO₃ had a third too little. So a rise in κ that comes from adding either may not be real.", "atoms_in_the_cell": {"Hf": 7, "La": 14, "O": 63, "Zr": 14}, "density_g_per_cm3": 6.798, "youngs_modulus_gpa": 142.869, "mean_coordination": 6.743, "mean_bond_length_angstrom": 2.275, "formation_energy_ev_per_atom": -3.746, "static_dielectric_constant": 23.435, "refractive_index": 2.145, "tauc_gap_ev": 5.254, "bulk_modulus_gpa": 134.051, "shear_modulus_gpa": 54.02, "electronic_dielectric_constant": 4.458, "hse06_gap_between_levels_at_gamma_ev": 5.288, "failures": [], "structure_from_the_learned_potential": {"cubic_cell_side_angstrom": 11.036, "positions_angstrom": {"Hf": [[7.999, 8.156, 6.43], [9.805, 5.101, 3.97], [9.091, 3.535, 9.867], [6.152, 10.959, 1.772], [6.353, 10.714, 4.82], [8.658, 2.101, 2.002], [2.342, 6.425, 1.971]], "La": [[8.322, 7.763, 9.942], [0.939, 7.747, 4.635], [6.527, 4.75, 4.722], [8.076, 0.184, 9.772], [10.709, 5.794, 7.649], [5.834, 5.569, 8.352], [7.845, 7.924, 2.911], [4.164, 2.962, 2.556], [2.629, 4.379, 10.17], [2.878, 10.468, 2.719], [0.802, 2.017, 0.711], [10.808, 9.51, 1.42], [2.536, 4.744, 5.774], [4.923, 2.141, 6.828]], "O": [[2.918, 6.436, 4.02], [9.473, 5.677, 9.815], [6.048, 9.443, 3.19], [3.17, 9.191, 4.647], [2.022, 1.806, 2.786], [2.553, 4.427, 1.627], [9.721, 1.305, 5.251], [0.548, 7.777, 8.903], [4.41, 10.205, 0.868], [8.743, 6.973, 4.985], [6.864, 1.436, 0.517], [7.838, 2.153, 8.702], [7.671, 0.588, 2.941], [9.571, 7.533, 0.931], [6.974, 1.353, 5.803], [6.068, 8.708, 5.976], [3.905, 9.117, 9.694], [1.795, 1.725, 9.523], [5.162, 4.051, 0.631], [0.877, 9.356, 6.4], [7.361, 9.661, 8.118], [3.75, 8.641, 7.082], [4.581, 3.472, 8.819], [6.902, 3.357, 2.612], [1.144, 0.069, 4.698], [9.687, 8.982, 7.091], [5.13, 0.447, 9.085], [7.115, 4.192, 10.119], [2.613, 1.333, 6.873], [2.066, 10.19, 8.487], [10.29, 9.215, 3.765], [3.971, 7.189, 1.193], [1.691, 10.775, 0.508], [1.589, 4.165, 7.982], [5.866, 6.797, 3.824], [0.155, 3.942, 10.612], [10.113, 3.251, 3.075], [7.978, 6.674, 7.757], [4.814, 10.874, 6.282], [4.781, 5.988, 6.236], [1.333, 6.362, 0.159], [1.587, 8.397, 2.362], [5.957, 7.848, 9.297], [10.61, 0.568, 7.683], [3.878, 1.799, 0.183], [8.162, 9.874, 5.129], [4.926, 0.702, 3.304], [9.442, 1.815, 11.016], [0.174, 5.917, 2.625], [0.955, 2.937, 5.627], [8.183, 5.647, 2.833], [6.747, 6.847, 0.684], [1.898, 6.729, 6.862], [10.387, 0.849, 2.251], [0.152, 5.614, 5.333], [8.776, 4.034, 5.338], [6.722, 3.794, 6.884], [10.002, 3.389, 7.961], [9.909, 9.787, 10.102], [4.431, 3.479, 4.859], [8.919, 4.114, 0.887], [6.998, 9.551, 0.471], [3.608, 6.214, 9.198]], "Zr": [[5.185, 8.295, 0.145], [10.56, 5.712, 0.629], [0.379, 1.876, 4.071], [5.577, 2.569, 10.309], [2.614, 10.419, 6.296], [7.031, 4.868, 1.148], [2.556, 7.724, 8.482], [8.424, 2.555, 6.642], [4.521, 7.572, 5.036], [3.175, 0.062, 10.176], [10.165, 10.385, 5.444], [5.359, 9.583, 8.057], [0.057, 9.734, 8.433], [0.931, 2.236, 7.71]]}}, "structure_relaxed_by_dft": {"cubic_cell_side_angstrom": 11.02, "positions_angstrom": {"Hf": [[7.985, 8.148, 6.421], [9.788, 5.11, 3.984], [9.079, 3.53, 9.869], [6.139, 10.95, 1.734], [6.347, 10.725, 4.773], [8.635, 2.103, 2.004], [2.345, 6.409, 1.971]], "La": [[8.315, 7.758, 9.928], [0.945, 7.722, 4.624], [6.513, 4.739, 4.713], [8.082, 0.186, 9.741], [10.661, 5.796, 7.632], [5.839, 5.554, 8.333], [7.871, 7.938, 2.92], [4.158, 2.945, 2.544], [2.652, 4.368, 10.164], [2.874, 10.465, 2.719], [0.789, 1.997, 0.701], [10.805, 9.486, 1.4], [2.541, 4.732, 5.79], [4.919, 2.128, 6.812]], "O": [[2.919, 6.402, 4.014], [9.455, 5.667, 9.828], [6.058, 9.436, 3.156], [3.163, 9.166, 4.635], [2.006, 1.797, 2.779], [2.53, 4.41, 1.621], [9.705, 1.283, 5.257], [0.528, 7.772, 8.89], [4.402, 10.173, 0.866], [8.78, 6.942, 4.992], [6.889, 1.449, 0.53], [7.778, 2.178, 8.727], [7.626, 0.608, 2.964], [9.565, 7.527, 0.948], [6.976, 1.342, 5.806], [6.052, 8.683, 5.992], [3.903, 9.114, 9.667], [1.827, 1.734, 9.514], [5.146, 4.054, 0.608], [0.856, 9.365, 6.383], [7.363, 9.626, 8.105], [3.738, 8.637, 7.067], [4.584, 3.46, 8.799], [6.848, 3.368, 2.627], [1.134, 0.054, 4.663], [9.667, 8.992, 7.058], [5.151, 0.448, 9.051], [7.104, 4.217, 10.115], [2.603, 1.33, 6.858], [2.057, 10.178, 8.463], [10.251, 9.176, 3.72], [3.983, 7.141, 1.179], [1.695, 10.751, 0.491], [1.563, 4.172, 7.985], [5.869, 6.807, 3.843], [0.142, 3.934, 10.606], [10.086, 3.251, 3.08], [8.002, 6.656, 7.74], [4.803, 10.864, 6.237], [4.769, 5.962, 6.245], [1.33, 6.36, 0.162], [1.601, 8.373, 2.354], [5.949, 7.826, 9.277], [10.539, 0.619, 7.766], [3.933, 1.773, 0.195], [8.134, 9.821, 5.08], [4.911, 0.699, 3.273], [9.44, 1.808, 11.003], [0.177, 5.913, 2.639], [0.947, 2.914, 5.634], [8.171, 5.637, 2.834], [6.747, 6.855, 0.687], [1.897, 6.747, 6.841], [10.346, 0.842, 2.267], [0.177, 5.586, 5.334], [8.778, 4.017, 5.338], [6.729, 3.791, 6.88], [9.973, 3.402, 7.963], [9.885, 9.753, 10.087], [4.416, 3.467, 4.852], [8.88, 4.086, 0.905], [6.995, 9.56, 0.443], [3.604, 6.215, 9.189]], "Zr": [[5.18, 8.276, 0.141], [10.549, 5.697, 0.639], [0.369, 1.872, 4.062], [5.615, 2.573, 10.274], [2.611, 10.407, 6.279], [7.003, 4.882, 1.158], [2.545, 7.723, 8.479], [8.416, 2.55, 6.644], [4.506, 7.556, 5.051], [3.186, 0.079, 10.153], [10.135, 10.347, 5.389], [5.357, 9.571, 8.035], [0.05, 9.737, 8.408], [0.918, 2.244, 7.707]]}}, "run_times": ["melt and quench on the learned potential PET-MAD-S 1.6 (with VASP's single points, to correct its pressure), 6 runs (98 to 103 atoms): 4,876 to 12,892 s each on 4 vCPUs (AMD EPYC, Intel Xeon).", "r²SCAN+rVV10 relaxation in VASP, 6 runs (98 to 103 atoms): 380 to 9,905 s each on 16 vCPUs (AMD EPYC, Intel Xeon).", "r²SCAN response to a field in VASP, 4 runs (98 to 103 atoms): 3,313 to 6,340 s each on 16 vCPUs (AMD EPYC).", "r²SCAN+rVV10 force constants in VASP, 4 runs (98 to 103 atoms): 994 to 3,638 s each on 16 vCPUs (AMD EPYC, Intel Xeon).", "r²SCAN+rVV10 elastic constants in VASP, 6 runs (98 to 103 atoms): 1,100 to 2,341 s each on 16 vCPUs (AMD EPYC, Intel Xeon).", "HSE06 levels in VASP, 4 runs (98 to 103 atoms): 340 to 628 s each on 16 vCPUs (AMD EPYC, Intel Xeon).", "r²SCAN optical spectrum in VASP, 4 runs (98 to 103 atoms): 1,002 to 1,281 s each on 16 vCPUs (AMD EPYC, Intel Xeon)."]}